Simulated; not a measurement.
{"formula": "C20H14N2O8", "space_group": "P-1", "property": "point defect", "of": {"defect": "Cl on O's site", "site": ["O", "2i", 0.005, 0.8409, 0.1117]}, "method": {"name": "HSE06 supercell at one k-point, with the atoms held where r²SCAN+rVV10 left them after a search in PBEsol, and corrected for its size", "program": "VASP 6.6.1, with our DFT code for the band gap and the permittivities, and pydefect 0.10.1 for the correction"}, "notes": ["Only the nearest neighbours are listed, so longer bonds may be left out."], "caution": "Some of these results are doubtful; see the notes after them.", "values": {"host_band_gap_eV": 2.29, "stable_charges": [1, 0], "further_charges_may_be_stable": true, "transition_levels": [{"charges": "+1/0", "above_valence_band_eV": null, "below_conduction_band_eV": null}]}, "structure": {"cell": {"a": 3.629, "b": 10.012, "c": 12.196, "alpha": 67.95, "beta": 83.53, "gamma": 84.18}, "sites": [["C", "2i", 0.034, 0.2123, 0.2861], ["C", "2i", 0.0462, 0.659, 0.321], ["C", "2i", 0.0966, 0.9774, 0.4589], ["C", "2i", 0.1134, 0.7295, 0.1888], ["C", "2i", 0.1142, 0.29, 0.1677], ["C", "2i", 0.1684, 0.0673, 0.3347], ["C", "2i", 0.2879, 0.5373, 0.3171], ["C", "2i", 0.3677, 0.6018, 0.1907], ["C", "2i", 0.3788, 0.0071, 0.2588], ["C", "2i", 0.4502, 0.0898, 0.1403], ["H", "2i", 0.015, 0.4016, 0.1253], ["H", "2i", 0.1345, 0.7344, 0.6615], ["H", "2i", 0.2092, 0.8664, 0.4832], ["H", "2i", 0.2754, 0.3869, 0.4774], ["H", "2i", 0.3796, 0.2961, 0.0092], ["H", "2i", 0.3846, 0.9501, 0.9219], ["H", "2i", 0.4926, 0.8962, 0.2929], ["O", "2i", 0.005, 0.8409, 0.1117], ["O", "2i", 0.1418, 0.3043, 0.6015], ["O", "2i", 0.4095, 0.4147, 0.3936], ["O", "2i", 0.4344, 0.4323, 0.8861], ["N", "2i", 0.3186, 0.2281, 0.0985]], "relaxed_in": "r²SCAN+rVV10", "starting_structure": "a measured one from the Crystallography Open Database"}, "ground_state": {"method": "r²SCAN+rVV10", "program": "our DFT code", "energy_above_hull_meV_per_atom": 295, "magnetic_order": "none"}, "notes_on_the_results": {"notes": ["Charges from +1 to −1 were calculated, in a supercell of 132 atoms whose images lie 10.9 Å apart. There, at one mean-value k-point, away from Γ, VASP relaxed eleven defect structures with PBEsol, and then, with r²SCAN+rVV10, the best at each charge that the defect held. A relaxation stops, often at its first step in the second functional, once it is predicted to gain under 4 meV more in the first or 8 meV in the second, and that gain is counted. One that runs out of steps may have up to 50 meV left. The size correction (after Kumagai and Oba) uses a static permittivity of 3.3 to 8.5 by axis. Of three sites it is on the one that is lowest at a charge of +1, by 0.73 and 0.81 eV in PBEsol. Its other charges were started only there, and on another site its levels may differ. Of the four sites that O has, only three were calculated.", "VASP then ran HSE06 on two of the defect's structures and on the perfect cell, with the atoms held. Those are the states that were stable in r²SCAN or might become so, and the hybrid hasn't tested any other charge. The valence-band top is the perfect cell's highest level, moved by r²SCAN's step from its k-point to the true top, and the gap of 2.3 eV is HSE06's by our DFT code.", "As the Fermi level rises through the gap, the defect's charge goes from +1 to 0. (+1/0) isn't settled: at a charge of 0, the search for a trapped electron found only one that is spread over many atoms, whose depth this method can't give. It isn't known whether the defect can turn negative.", "Counting from the valence-band top, the study from r²SCAN+rVV10's energies, in the same gap, has (+1/0) not settled.", "At a charge of +1, it has 1 C at 1.66 Å, where O had 1 C at 1.22 Å, and lies 0.3 Å off the site.", "In HSE06 some of the charge is in a band at a charge of 0, so that state is left out.", "At a charge of −1 the extra electrons spread widely from each of the search's usual starting structures that settled in PBEsol, whose conduction band lies too low. A DX centre isn't ruled out.", "These further numbers aren't settled. A state at a charge of 0 isn't counted, since some of the charge is in a band. If it is counted, then by HSE06's own states, at +1 and 0, (+1/0) lies 0.09 eV below the conduction-band bottom. The energy of so spread an electron depends on the cell. At its one k-point, the perfect crystal's lowest empty level lies 0.10 eV above the conduction-band bottom, and the electron gains up to 0.11 eV by exchange with itself.", "The remaining notes are on the crystal's structure and ground state.", "Its volume ends 6% smaller than in the measured structure from which it began. The calculation leaves out thermal and zero-point expansion.", "In our tests on crystals of molecules, so narrow a gap in r²SCAN+rVV10 was typically 25 to 40% narrower than HSE06's, which may itself be too narrow."], "on_the_method": {"known_error": "Twenty donors' levels were 0.13 eV from measured ones on average, but the eight deeper than 0.1 eV were 0.3 off and the worst 1.2."}}, "run_times": {"this_property": ["Our DFT code, r²SCAN single point, 2 runs (44 atoms): 5 s (32 k-points) and 15 s (108 k-points) on 16 vCPUs (AMD EPYC).", "Our DFT code, r²SCAN single point with band energies, 3 runs (44 atoms): from 5 s (48 k-points, bands at 4 k-points) to 20 s (32 k-points, bands at 106 k-points) on 16 vCPUs (AMD EPYC), summing to 37 s.", "Our DFT code, HSE06 single point with band energies (44 atoms, 48 k-points, bands at 2 k-points): 3.6 min on 32 vCPUs (Intel Xeon).", "Our DFT code, r²SCAN DFPT Γ-point phonons, permittivity and Born charges with their ground state (44 atoms, 60 k-points, further k-points of its own for the field's response): 96 s on 16 vCPUs (AMD EPYC).", "pydefect, finite-size charge corrections, 11 runs: 2 to 5 s each on 4 vCPUs, summing to 31 s.", "Its runs, timed or not, include those on the perfect crystal, and the semilocal search for the defect's structures."]}}